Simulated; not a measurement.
{"formula": "Pt2Si", "space_group": "I4/mmm", "property": "dilute substitutional solute", "of": {"solute": "Sn"}, "method": {"name": "r²SCAN supercell, relaxed in a fixed cell and corrected for its strain", "program": "our DFT code", "known_error": "In pure non-magnetic metals, plain r²SCAN missed 22 measured heats of solution by 0.13 eV on average and up to 0.5, 32 changes of volume by 0.6 Å³ and up to 3.8, with transition metals' the worst, and 18 bindings with a vacancy by 0.07 eV and up to 0.2, and all three heats at saturation were 0.3 to 0.7 eV too high; no compound was checked."}, "notes": ["One atom of Sn took the place of one of Si or Pt in a supercell of 48 atoms that repeats every 9.9 Å, and the atoms were relaxed in the fixed cell. Each of two unlike sites was calculated.", "No site between the atoms was calculated. Each relaxation kept its starting symmetry, so a lower form with less would have been missed. Zero-point motion and the entropy of vibrations are left out.", "The values leave out spin–orbit coupling."], "caution": "Some of these results are doubtful; see the notes after them.", "values": {"replaces": "Si", "heat_of_solution_from_its_element_eV": -0.3, "chemical_potential_of_the_replaced_atom_for_that_heat_from_its_element_eV": -1.88, "heat_of_solution_at_saturation_eV": 0.74, "change_of_volume_Å3_per_solute_atom": 11.3}, "structure": {"cell": {"a": 3.945, "c": 5.952}, "sites": [["Pt", "4d", 0, 0.5, 0.25], ["Si", "2a", 0, 0, 0]], "relaxed_in": "r²SCAN", "starting_structure": "a measured one from the Crystallography Open Database"}, "ground_state": {"method": "r²SCAN", "program": "our DFT code", "energy_above_hull_meV_per_atom": 0, "magnetic_order": "none"}, "repeats": [{"of": "a solute", "report": ["Sn as a solute, by VASP in r²SCAN, with the atoms where our DFT code left them, and our DFT code's values in brackets: its heat of solution is −0.31 eV (−0.30), its heat at saturation is 0.73 eV (0.74) and it changes the volume by 11.3 Å³ (11.3).", "Only the sites that gave those values were repeated. The repeat keeps the first calculation's atoms and supercell, so it doesn't show whether a lower form was missed, or test the supercell's size. It takes the first calculation's corrections for finer k-points and for the cell's swelling, its bulk modulus, and its chemical potentials as counted from the elements."], "run_times": {"this_calculation": ["Our DFT code, r²SCAN single point (3 atoms, 432 k-points): 3 s on 4 vCPUs (Intel Xeon 6975P-C)."]}}], "notes_on_the_results": {"notes": ["Its heat of solution on Si is −0.30 eV, counted from grey Sn (space group Fd-3m), so dissolving it gives off heat. That is for the growth of the host that favours the solute most, with a chemical potential, counted from the element at 0 K, of −1.88 eV for Si, in equilibrium with solid Pt₅Si₂ from our own calculations. It would be 2.25 eV on Pt, in the growth that favours each. So those differences aren't site preferences. In a growth in which the host is poorest in Si, the Sn prefers the site of Si to that of Pt by 3.26 eV. In a growth in which the host is poorest in Pt, the Sn prefers the site of Si to that of Pt by 1.13 eV. At saturation the heat on Si is 0.74 eV, with chemical potentials, counted from the elements at 0 K, of −0.97 eV for Sn and −1.81 eV for Si, in equilibrium with solid PtSn from the Materials Project and solid Pt₅SnSi from the Materials Project. The higher that is, the less dissolves. r²SCAN puts grey tin about 0.1 eV too low beside the metal, which raises a heat that is counted from it.", "Relaxing moves the nearest atoms: 8 Pt by 0.16 Å outwards on average. By the cell's stress and the host's bulk modulus, each atom of Sn would swell the crystal by 11.3 Å³, or 73% of a mean atom's volume. For the fixed cell's strain, 0.08 eV has been taken off its energy there. For so large a misfit, larger cells changed the heats by up to 0.2 eV in our tests. No moment was put on the solute."]}, "run_times": {"this_property": ["Our DFT code, r²SCAN single point, 7 runs: from 9 s (3 atoms, 3,072 k-points) to 92 s (48 atoms, 192 k-points) on 16 vCPUs (AMD EPYC), summing to 4.6 min.", "Our DFT code, r²SCAN relaxation in a fixed cell, 4 runs (48 atoms, 3×3×3 k-mesh): from 25 s (6 steps) to 30 s (5 steps) on 16 vCPUs (AMD EPYC), summing to 1.9 min.", "Its runs, timed or not, include those on the perfect crystal, but not any shared ones behind its elements' energies and its competing phases."]}}